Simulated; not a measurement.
{"material": "amorphous Sc₀.₇Mg₀.₃O₀.₈₂N₀.₃₅ on monolayer WS₂", "family": "amorphous insulators on monolayer channels", "design": {"channel": "WS2", "host": "Sc", "guest": "Mg", "share": 0.3, "nitrogen": 0.3}, "what": "one periodic stack of partly crystallised Sc₀.₇Mg₀.₃O₀.₈₂N₀.₃₅ and monolayer WS₂, with two interfaces", "formula": "Mg18Sc42W12H8N22O52S24", "method": "A stack is periodic, with one perfect trigonal prismatic sheet of 12 formula units between the two faces of a film of the insulator. The film was melted and quenched alone by the learned potential PET-MAD, with every mass set to 25 u, and four hydrogens on each face, which extra anions balance (two H₂O in an oxide). Restraints kept it within 21 Å, the anions apart, and each hydrogen on an anion near its face. That potential, with D3's dispersion, laid the sheet on the film and set the stack's height. Then r²SCAN+rVV10 relaxed its atoms for up to about eight steps at Γ, and r²SCAN at one other k-point lined up the sheet and the film's middle by the potentials at their atoms. The insulator's edges are medians over 6 cells of the glass alone, which PET-MAD quenched and r²SCAN relaxed. They are from PBE0 with 1/ε∞ of exact exchange, in one snapshot of PET-MAD's zero-point and 300 K vibrations. The sheet is cut from the 2H crystal, as r²SCAN+rVV10 relaxes that. Its edges are the free sheet's in HSE06, each moved as spin–orbit coupling moves r²SCAN's. The code is our DFT code, but for the crystal, the spin–orbit shifts and the glass's ε∞, which are VASP's.", "check_against_measurements": {"summary": "This method failed its check, against 20 barriers for holes by photoemission on MoS₂ and WS₂ of one or more layers. A change of insulator was 1.31 eV off (root mean square), where 0.5 was allowed and predicting no change gives 1.28. The values were 1.0 eV off, and the worst, one each of TiO₂ and ZnO, 2.5 eV. Three changes of channel on silica were 0.95 eV off, against 0.57. Six conduction edges by internal photoemission were from 0.4 eV too low to 1.4 eV too high. These figures are from before hydrogen was tethered to the anions in the melt. The channel's gap, which the barrier for electrons subtracts, is unchecked, as are the density, the permittivity and the bonds.", "properties": {}}, "caveats": ["The barriers rest on the dipoles of the film's faces, which the potential and the assumed amount of hydrogen set, and the standard errors leave that out. The potential feels no long-range field, and nothing keeps a film unpolarised. So a stack's barriers are for the film's middle, between faces whose own can differ by 2 eV. An insulator that is grown on a sheet may meet it quite differently, and its screening of the sheet's gap isn't included.", "A stack has a gap if r²SCAN gives it over 0.3 eV at its one k-point. The others are averaged in, and the mean is unsound if they are the majority.", "By our own rule, a cell is partly crystallised if its cations' strongest Bragg peak is over half a perfect crystal's. Glassy ones have 0.15 to 0.4 of it, and some lie between.", "The hybrid's gaps of these glasses can miss those of real films by about 2 eV either way. Silica's is 9.9 eV against a measured 8.9 (Afanas'ev and Stesmans, 2000).", "The quick quench leaves defects in some films, such as molecules of water, or silicon with under four anions."], "this_stack": {"electron_barrier_ev": 2.712, "hole_barrier_ev": -0.612, "r2scan_gap_at_one_k_point_ev": 0.884}, "mean_of_all_stacks": {"electron_barrier_ev": 2.375, "hole_barrier_ev": -0.275, "percent_with_a_gap": 100.0}, "partly_crystallised": true, "strongest_bragg_peak_of_the_cations": 0.612, "closest_pair_across_without_hydrogen": {"atoms": "S–O", "angstrom": 2.66}, "hydrogens_on_no_anion": 0, "oxygens_with_two_or_more_hydrogens": 0, "quench_ps": 15.0, "structure_from_learned_potential": {"lattice_angstrom": [[10.97, 0.0, 0.0], [-5.485, 9.5, 0.0], [0.0, 0.0, 24.806]], "sites_fractional": [["W", 0.1797, 0.652, 0.0646], ["S", 0.8452, 0.3204, 0.0002], ["S", 0.844, 0.316, 0.1262], ["W", 0.3487, 0.9865, 0.0645], ["S", 0.0114, 0.6526, 0.004], ["S", 0.0097, 0.6468, 0.1265], ["W", 0.1786, 0.156, 0.0633], ["S", 0.8472, 0.8186, 0.0013], ["S", 0.8435, 0.8205, 0.128], ["W", 0.3443, 0.4863, 0.0632], ["S", 0.0113, 0.1522, 0.9999], ["S", 0.0117, 0.1529, 0.1264], ["W", 0.5107, 0.8193, 0.0635], ["S", 0.1773, 0.4867, 0.0006], ["S", 0.1774, 0.4843, 0.1271], ["W", 0.5113, 0.3194, 0.0635], ["S", 0.1787, 0.9835, 0.0041], ["S", 0.1836, 0.9939, 0.1256], ["W", 0.6786, 0.6535, 0.0642], ["S", 0.3445, 0.3197, 0.9996], ["S", 0.345, 0.3211, 0.1263], ["W", 0.8453, 0.9858, 0.0634], ["S", 0.512, 0.6531, 0.0004], ["S", 0.5105, 0.6531, 0.1266], ["W", 0.6777, 0.1522, 0.0629], ["S", 0.3431, 0.8181, 0.0008], ["S", 0.3452, 0.8193, 0.1278], ["W", 0.8424, 0.483, 0.0642], ["S", 0.511, 0.1527, 0.0004], ["S", 0.5137, 0.1546, 0.1272], ["W", 0.0103, 0.8188, 0.0661], ["S", 0.679, 0.487, 0.0009], ["S", 0.6768, 0.4855, 0.127], ["W", 0.0115, 0.3186, 0.0633], ["S", 0.6781, 0.9852, 0.9995], ["S", 0.6781, 0.9865, 0.1262], ["N", 0.0399, 0.9534, 0.5899], ["O", 0.9878, 0.1969, 0.3773], ["Sc", 0.2745, 0.7071, 0.4449], ["Sc", 0.0862, 0.8648, 0.5204], ["Sc", 0.9959, 0.5806, 0.3902], ["Sc", 0.0506, 0.6197, 0.2391], ["Sc", 0.4111, 0.0359, 0.8204], ["O", 0.4497, 0.9729, 0.7474], ["N", 0.0137, 0.2617, 0.6257], ["Mg", 0.278, 0.7129, 0.5764], ["Sc", 0.5929, 0.9144, 0.6096], ["Mg", 0.8641, 0.5528, 0.845], ["O", 0.4076, 0.1615, 0.6262], ["O", 0.8942, 0.8541, 0.4857], ["Mg", 0.7223, 0.7729, 0.6854], ["O", 0.6049, 0.2937, 0.3011], ["Sc", 0.2073, 0.9646, 0.6324], ["Mg", 0.0802, 0.8401, 0.8643], ["N", 0.6833, 0.0841, 0.3382], ["N", 0.6802, 0.5483, 0.8514], ["Mg", 0.2571, 0.9769, 0.2547], ["Sc", 0.662, 0.6862, 0.3552], ["O", 0.9934, 0.6585, 0.3111], ["Sc", 0.9697, 0.0616, 0.6447], ["N", 0.5586, 0.7784, 0.8125], ["O", 0.1123, 0.0189, 0.8923], ["Sc", 0.7818, 0.2443, 0.2789], ["N", 0.2902, 0.0449, 0.512], ["Sc", 0.963, 0.8512, 0.4034], ["Mg", 0.8408, 0.2461, 0.3942], ["O", 0.656, 0.1088, 0.5675], ["Mg", 0.9911, 0.5504, 0.51], ["O", 0.1764, 0.1166, 0.6801], ["O", 0.3744, 0.9172, 0.2897], ["N", 0.1272, 0.8054, 0.6973], ["Sc", 0.4309, 0.5767, 0.5138], ["N", 0.8611, 0.9307, 0.7371], ["O", 0.0316, 0.2953, 0.7464], ["Sc", 0.316, 0.7882, 0.6981], ["Mg", 0.3575, 0.5124, 0.393], ["O", 0.2323, 0.8508, 0.8205], ["Sc", 0.0412, 0.9194, 0.743], ["Mg", 0.082, 0.6794, 0.7717], ["O", 0.6014, 0.5549, 0.5008], ["O", 0.128, 0.0967, 0.7878], ["O", 0.5557, 0.4452, 0.6256], ["Sc", 0.2085, 0.1954, 0.4932], ["O", 0.1372, 0.7685, 0.579], ["N", 0.1076, 0.7675, 0.4439], ["N", 0.7044, 0.1297, 0.6868], ["Sc", 0.4372, 0.316, 0.3255], ["Sc", 0.6915, 0.4898, 0.6873], ["O", 0.8395, 0.4498, 0.2359], ["Mg", 0.6389, 0.9543, 0.741], ["O", 0.9106, 0.3772, 0.5532], ["Sc", 0.9372, 0.1078, 0.7942], ["N", 0.1302, 0.0545, 0.4243], ["O", 0.0321, 0.1984, 0.5031], ["O", 0.7735, 0.8866, 0.3933], ["Sc", 0.4972, 0.0797, 0.3384], ["O", 0.5127, 0.7665, 0.6915], ["O", 0.1915, 0.5726, 0.2678], ["Sc", 0.0997, 0.3946, 0.32], ["O", 0.2165, 0.6122, 0.6464], ["O", 0.4803, 0.9507, 0.8733], ["Sc", 0.7753, 0.5056, 0.3142], ["N", 0.7226, 0.6463, 0.2803], ["Mg", 0.8514, 0.0411, 0.3262], ["O", 0.61, 0.3073, 0.7405], ["O", 0.2646, 0.3577, 0.3339], ["Sc", 0.344, 0.3086, 0.6295], ["O", 0.4555, 0.6959, 0.4474], ["O", 0.013, 0.6569, 0.8948], ["O", 0.9771, 0.9502, 0.3257], ["O", 0.0605, 0.2511, 0.854], ["O", 0.2559, 0.6381, 0.7638], ["N", 0.8177, 0.6309, 0.3897], ["O", 0.8898, 0.413, 0.4458], ["Mg", 0.2106, 0.2676, 0.7369], ["N", 0.1966, 0.5799, 0.38], ["Sc", 0.4752, 0.1243, 0.5549], ["Sc", 0.8274, 0.2614, 0.6237], ["O", 0.7467, 0.102, 0.8022], ["O", 0.95, 0.4738, 0.7971], ["Sc", 0.6592, 0.9531, 0.86], ["N", 0.627, 0.5907, 0.7425], ["Sc", 0.8367, 0.803, 0.5755], ["Mg", 0.4036, 0.6056, 0.6388], ["Sc", 0.9942, 0.6483, 0.6405], ["Sc", 0.3292, 0.7269, 0.3182], ["N", 0.8744, 0.4435, 0.6756], ["Sc", 0.5204, 0.1201, 0.6891], ["Sc", 0.1286, 0.4361, 0.8182], ["O", 0.8236, 0.6776, 0.6472], ["O", 0.191, 0.5718, 0.514], ["O", 0.8978, 0.3917, 0.3352], ["Sc", 0.2291, 0.2207, 0.8509], ["Sc", 0.5294, 0.4005, 0.7999], ["Sc", 0.0907, 0.3559, 0.5531], ["Mg", 0.6635, 0.4699, 0.558], ["O", 0.2912, 0.3683, 0.5616], ["Sc", 0.134, 0.1411, 0.3512], ["O", 0.3123, 0.4328, 0.6841], ["Sc", 0.757, 0.2492, 0.5013], ["N", 0.0827, 0.819, 0.2256], ["O", 0.5276, 0.4848, 0.3762], ["O", 0.2138, 0.5827, 0.8739], ["N", 0.9508, 0.2146, 0.2681], ["O", 0.4454, 0.1996, 0.3946], ["Sc", 0.5216, 0.3728, 0.448], ["Mg", 0.9056, 0.0516, 0.4521], ["Sc", 0.7426, 0.7391, 0.8046], ["Mg", 0.1099, 0.4238, 0.6804], ["Mg", 0.7894, 0.648, 0.4715], ["Sc", 0.4414, 0.6001, 0.7561], ["Sc", 0.6007, 0.9109, 0.4041], ["O", 0.5059, 0.7343, 0.3417], ["Sc", 0.2881, 0.0034, 0.4321], ["O", 0.7405, 0.091, 0.4512], ["N", 0.5981, 0.296, 0.51], ["O", 0.4109, 0.9148, 0.4026], ["O", 0.8421, 0.9355, 0.8585], ["O", 0.8662, 0.6213, 0.5401], ["O", 0.4015, 0.9271, 0.6346], ["O", 0.9508, 0.7549, 0.7994], ["N", 0.3351, 0.4055, 0.7998], ["Sc", 0.8174, 0.3066, 0.7433], ["Mg", 0.9362, 0.7965, 0.278], ["Sc", 0.3492, 0.7485, 0.8386], ["O", 0.2886, 0.1264, 0.3028], ["O", 0.4142, 0.2107, 0.8403], ["O", 0.3406, 0.3771, 0.4561], ["N", 0.7705, 0.9077, 0.6199], ["N", 0.468, 0.7219, 0.5715], ["H", 0.982, 0.2042, 0.2304], ["H", 0.6706, 0.6421, 0.2457], ["H", 0.7815, 0.447, 0.2059], ["H", 0.0647, 0.8426, 0.1883], ["H", 0.0833, 0.6267, 0.8964], ["H", 0.6502, 0.5379, 0.8909], ["H", 0.9256, 0.9664, 0.8813], ["H", 0.1239, 0.0229, 0.931]]}, "structure_after_r2scan": {"lattice_angstrom": [[10.97, 0.0, 0.0], [-5.485, 9.5, 0.0], [0.0, 0.0, 24.806]], "sites_fractional": [["W", 0.2212, 0.6284, 0.0611], ["S", 0.8877, 0.2973, 0.9956], ["S", 0.885, 0.2948, 0.1229], ["W", 0.3891, 0.9625, 0.0588], ["S", 0.0559, 0.6278, 0.9987], ["S", 0.052, 0.6279, 0.1235], ["W", 0.2197, 0.1299, 0.0582], ["S", 0.8885, 0.7963, 0.9948], ["S", 0.883, 0.7955, 0.121], ["W", 0.3859, 0.4622, 0.0587], ["S", 0.0518, 0.1328, 0.9962], ["S", 0.0526, 0.1278, 0.1222], ["W", 0.5526, 0.7955, 0.0587], ["S", 0.2189, 0.4634, 0.9962], ["S", 0.2211, 0.461, 0.1237], ["W", 0.5521, 0.2952, 0.0578], ["S", 0.2211, 0.9596, 0.9965], ["S", 0.2241, 0.9662, 0.1208], ["W", 0.7193, 0.6298, 0.0575], ["S", 0.3852, 0.2961, 0.9945], ["S", 0.3861, 0.2952, 0.1216], ["W", 0.8858, 0.9626, 0.0581], ["S", 0.5516, 0.6289, 0.9948], ["S", 0.5535, 0.6291, 0.1216], ["W", 0.7199, 0.1301, 0.0586], ["S", 0.3845, 0.793, 0.996], ["S", 0.3892, 0.7974, 0.1233], ["W", 0.8861, 0.4615, 0.0596], ["S", 0.5533, 0.129, 0.9948], ["S", 0.5541, 0.1307, 0.122], ["W", 0.0529, 0.7952, 0.0596], ["S", 0.7211, 0.4623, 0.9949], ["S", 0.7169, 0.4627, 0.1207], ["W", 0.0531, 0.2971, 0.0599], ["S", 0.7183, 0.9626, 0.9948], ["S", 0.7199, 0.9629, 0.1216], ["N", 0.0302, 0.962, 0.5897], ["O", 0.9763, 0.2008, 0.3782], ["Sc", 0.2647, 0.7118, 0.4454], ["Sc", 0.0749, 0.8711, 0.521], ["Sc", 0.9847, 0.5833, 0.3926], ["Sc", 0.035, 0.6171, 0.2431], ["Sc", 0.4018, 0.0446, 0.8209], ["O", 0.4399, 0.9804, 0.7485], ["N", 0.0072, 0.2718, 0.6276], ["Mg", 0.2716, 0.7241, 0.5772], ["Sc", 0.585, 0.9235, 0.611], ["Mg", 0.8547, 0.5662, 0.8458], ["O", 0.3969, 0.1702, 0.6273], ["O", 0.8815, 0.8571, 0.4868], ["Mg", 0.7121, 0.7809, 0.6862], ["O", 0.594, 0.296, 0.3022], ["Sc", 0.1977, 0.9723, 0.6324], ["Mg", 0.0693, 0.8514, 0.8626], ["N", 0.6706, 0.0864, 0.3408], ["N", 0.6693, 0.5574, 0.8526], ["Mg", 0.2289, 0.9657, 0.2629], ["Sc", 0.6478, 0.6887, 0.357], ["O", 0.9816, 0.6639, 0.3125], ["Sc", 0.9616, 0.0704, 0.6449], ["N", 0.5486, 0.7881, 0.8123], ["O", 0.1123, 0.0293, 0.8941], ["Sc", 0.7678, 0.2476, 0.283], ["N", 0.2818, 0.0515, 0.5132], ["Sc", 0.9507, 0.8538, 0.4045], ["Mg", 0.8304, 0.2502, 0.3971], ["O", 0.6482, 0.1184, 0.5699], ["Mg", 0.985, 0.5608, 0.5121], ["O", 0.1635, 0.1219, 0.6816], ["O", 0.3584, 0.9151, 0.2909], ["N", 0.1175, 0.8134, 0.6973], ["Sc", 0.4189, 0.5823, 0.5147], ["N", 0.8486, 0.9383, 0.7389], ["O", 0.0223, 0.305, 0.7486], ["Sc", 0.3074, 0.7967, 0.6985], ["Mg", 0.3444, 0.5121, 0.3946], ["O", 0.2221, 0.8595, 0.821], ["Sc", 0.0306, 0.9285, 0.7423], ["Mg", 0.0692, 0.6851, 0.77], ["O", 0.5889, 0.5578, 0.5017], ["O", 0.1165, 0.1032, 0.7891], ["O", 0.5448, 0.4537, 0.6274], ["Sc", 0.1971, 0.1998, 0.4959], ["O", 0.1261, 0.7732, 0.5786], ["N", 0.0965, 0.7698, 0.4453], ["N", 0.6943, 0.1384, 0.6881], ["Sc", 0.4248, 0.3165, 0.3275], ["Sc", 0.6817, 0.4982, 0.6885], ["O", 0.8296, 0.4468, 0.2365], ["Mg", 0.6317, 0.9626, 0.7411], ["O", 0.9036, 0.3881, 0.5558], ["Sc", 0.9283, 0.1169, 0.7952], ["N", 0.1167, 0.0572, 0.4268], ["O", 0.0211, 0.2052, 0.505], ["O", 0.7629, 0.8901, 0.3936], ["Sc", 0.482, 0.079, 0.34], ["O", 0.5042, 0.7755, 0.6919], ["O", 0.1781, 0.5716, 0.2679], ["Sc", 0.0874, 0.3955, 0.322], ["O", 0.2107, 0.6213, 0.647], ["O", 0.4713, 0.9594, 0.8744], ["Sc", 0.7612, 0.5073, 0.3182], ["N", 0.7093, 0.647, 0.2817], ["Mg", 0.8395, 0.043, 0.3277], ["O", 0.6008, 0.3152, 0.7415], ["O", 0.2525, 0.359, 0.335], ["Sc", 0.3334, 0.3167, 0.631], ["O", 0.4457, 0.6992, 0.4468], ["O", 0.9971, 0.6728, 0.8992], ["O", 0.9685, 0.9514, 0.3261], ["O", 0.0516, 0.2595, 0.8563], ["O", 0.2445, 0.6445, 0.7652], ["N", 0.805, 0.6322, 0.3915], ["O", 0.882, 0.4189, 0.4481], ["Mg", 0.1987, 0.276, 0.7376], ["N", 0.1853, 0.5809, 0.3805], ["Sc", 0.466, 0.1308, 0.5567], ["Sc", 0.82, 0.2708, 0.6258], ["O", 0.7381, 0.1121, 0.8024], ["O", 0.9408, 0.4837, 0.8001], ["Sc", 0.6492, 0.9617, 0.8588], ["N", 0.6164, 0.5986, 0.7436], ["Sc", 0.8255, 0.8112, 0.5758], ["Mg", 0.3959, 0.6136, 0.6394], ["Sc", 0.9824, 0.6554, 0.6403], ["Sc", 0.3187, 0.7263, 0.3189], ["N", 0.8685, 0.4534, 0.6779], ["Sc", 0.5102, 0.1279, 0.6903], ["Sc", 0.1154, 0.445, 0.8204], ["O", 0.8127, 0.6854, 0.6485], ["O", 0.1862, 0.5799, 0.515], ["O", 0.8859, 0.3963, 0.3377], ["Sc", 0.221, 0.2301, 0.8506], ["Sc", 0.5205, 0.409, 0.8004], ["Sc", 0.0827, 0.3653, 0.5545], ["Mg", 0.6525, 0.4762, 0.5599], ["O", 0.2827, 0.3782, 0.5632], ["Sc", 0.1222, 0.1437, 0.3537], ["O", 0.3041, 0.4423, 0.6861], ["Sc", 0.7498, 0.2559, 0.5042], ["N", 0.0646, 0.8156, 0.2235], ["O", 0.5162, 0.4855, 0.377], ["O", 0.2026, 0.5944, 0.8764], ["N", 0.9348, 0.2151, 0.269], ["O", 0.4344, 0.2022, 0.396], ["Sc", 0.5108, 0.3772, 0.4494], ["Mg", 0.8962, 0.0567, 0.4543], ["Sc", 0.7316, 0.7484, 0.8046], ["Mg", 0.101, 0.4348, 0.6822], ["Mg", 0.7772, 0.6511, 0.4734], ["Sc", 0.4284, 0.6055, 0.7564], ["Sc", 0.5911, 0.9164, 0.4069], ["O", 0.4954, 0.7362, 0.3412], ["Sc", 0.2776, 0.0081, 0.4338], ["O", 0.7301, 0.0949, 0.4532], ["N", 0.5904, 0.3026, 0.5113], ["O", 0.3991, 0.9169, 0.4036], ["O", 0.8319, 0.9446, 0.8603], ["O", 0.8558, 0.629, 0.5424], ["O", 0.3917, 0.935, 0.6348], ["O", 0.9401, 0.7621, 0.7996], ["N", 0.3244, 0.4135, 0.801], ["Sc", 0.8064, 0.3136, 0.7452], ["Mg", 0.9189, 0.7962, 0.2776], ["Sc", 0.3381, 0.7577, 0.8386], ["O", 0.2764, 0.1259, 0.3058], ["O", 0.4051, 0.2199, 0.841], ["O", 0.3283, 0.3788, 0.4572], ["N", 0.7625, 0.9173, 0.6211], ["N", 0.4623, 0.7315, 0.5717], ["H", 0.9749, 0.2101, 0.2324], ["H", 0.6495, 0.6386, 0.249], ["H", 0.7666, 0.4471, 0.2094], ["H", 0.0604, 0.8446, 0.1854], ["H", 0.0676, 0.6425, 0.8975], ["H", 0.6362, 0.5478, 0.8916], ["H", 0.9153, 0.9761, 0.8827], ["H", 0.1412, 0.0347, 0.9309]]}, "definitions": "The barrier for holes is the channel's valence edge less the insulator's, and that for electrons is the insulator's conduction edge less the channel's. By our own rule, the glass's valence edge passes over one filled level for every 20 anions, which in oxides usually puts it 0.2 to 0.7 eV under the highest, and with nitrogen can put it further. Its conduction edge passes over up to as many empty levels that are spread over fewer than ten atoms.", "run_times": ["r²SCAN and HSE06 on the channel in our DFT code, 2 runs (3 to 12 atoms): 22 to 28 s each on 16 vCPUs (AMD EPYC, Intel Xeon).", "melt, quench and vibrations of the glass with PET-MAD, 6 runs (115 atoms): 1,819 to 2,523 s each on 4 vCPUs (AMD EPYC).", "r²SCAN relaxation of the glass in our DFT code, 6 runs (115 atoms): 99 to 1,086 s each on 16 vCPUs (AMD EPYC, Intel Xeon).", "levels of the glass in our DFT code, once with HSE06 and twice with dielectric-dependent PBE0, 6 runs (115 atoms): 257 to 547 s each on 16 vCPUs (AMD EPYC).", "melt and quench of the film with PET-MAD, 16 runs (142 atoms): 1,561 to 2,789 s each on 4 vCPUs (AMD EPYC).", "relaxation of the sheet on the film with PET-MAD and D3, 16 runs (178 atoms): 333 to 704 s each on 4 vCPUs (AMD EPYC).", "r²SCAN+rVV10 relaxation of the stack in our DFT code, 16 runs (178 atoms): 73 to 138 s each on 16 vCPUs (AMD EPYC, Intel Xeon)."]}